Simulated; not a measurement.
{"reaction": "Ga(NEtMe)3 → Ga(NEtMe)2 + NEtMe", "what": "Loss of NEtMe from tris(ethylmethylamido)gallium as a radical, in the gas", "ligands": {"NEtMe": "ethylmethylamido"}, "about": "Each species is calculated as one uncharged molecule in vacuum, in its lowest form found, whatever its form in a real solid, liquid or vapour. Molecules are chosen to fill series, and some have never been made.", "series": ["Loss of NEtMe from M(NEtMe)3 as a radical, in the gas", "Loss of X from GaX3 as a radical, in the gas", "Loss of NEtMe from Ga(NEtMe)Z2 as a radical, in the gas"], "method": {"program": "The DFT code, in Gaussian basis sets, with all electrons and scalar relativity (X2C).", "structures": "Shapes, conformers and spins were searched with the learned potential OrbMol-v2. The lowest few of each spin were then relaxed in PBE0-D3(BJ), which also gave the harmonic vibrations. That used x2c-TZVPPall on C and H, and the energies' basis on other atoms.", "energies": "Single points on those structures, each with a search for lower electronic states, in x2c-TZVPPall (quadruple zeta from K on) with added diffuse functions, and with no counterpoise correction. Open shells are unrestricted, and so is a singlet where that lowers it. Each species has the spin that is lowest in ωB97M-V, which is the main method. ωB97M(2) is a double hybrid.", "CCSD(T)": "On restricted Hartree–Fock orbitals, in x2c-TZVPPall, plus MP2's change on going to x2c-QZVPPall with added diffuse functions. Hf to Hg instead have cc-pwCVTZ-PP and cc-pwCVQZ-PP, with core potentials. The valence is correlated, with any shells just under it, and the rest is frozen. It isn't extrapolated to a complete basis.", "thermal_terms": "An ideal gas at 1 bar, of rigid rotors with PBE0-D3(BJ)'s unscaled harmonic vibrations. The entropy of modes under about 100 cm⁻¹ is damped by Grimme's formula. Only one conformer counts, so entropies and free energies of floppy molecules are rough. All the methods share these terms, and the spin–orbit shift.", "charges_and_bond_orders": "Intrinsic charges and spin populations come from the DFT code's own form of intrinsic atomic orbitals, and bond orders are Wiberg–Mayer indices in similar orbitals.", "spin_orbit_coupling": "Only degenerate radicals' first-order lowering is counted, from their PBE0 orbitals, or for a free atom from the DFT code's built-in PBE atom."}, "check_against_measurements": "This reaction counts as unchecked, as the check had too few cases like it. On 36 measured main-group bond enthalpies (nearly all to H, halogens or alkyls, and none of them to Ga or In), ωB97M-V is off by a mean of 10 kJ/mol (3.1%), and passes the marks that were set beforehand.", "check_of_the_search": "Of 139 random reactions that were searched again, with 2.5 times the effort and other random starts, 0 of 263 species and 2 of 32 saddles came out over 4 kJ/mol lower. The largest fall in a barrier was 41 kJ/mol (13%). The reaction enthalpies moved by a mean of 0.1 kJ/mol (0.04%). That leaves out 1 whose repeat hadn't ended.", "products_less_reactants": {"enthalpy_at_298_K_kJ_per_mol": {"ωB97M-V": 306.6, "PBE0-D3(BJ)": 289.5, "r²SCAN-D4": 271.3, "ωB97M(2)": 313.9, "CCSD(T)": 317.5}, "agreement": "The 5 values agree on its sign. They span 46 kJ/mol, or 15% of ωB97M-V's.", "its_parts_kJ_per_mol": {"ωB97M-V electronic energy": 320.1, "spin–orbit shift": 0.0, "PBE0-D3(BJ) zero-point energy": -15.4, "heating to 298 K": 1.9}, "PBE0-D3(BJ)_entropy_at_298_K_J_per_mol_K": 210, "ωB97M-V_Gibbs_energy_at_1_bar_kJ_per_mol": {"298 K": 244, "500 K": 201, "700 K": 158}, "D3(BJ)_dispersion's_part_of_PBE0's_value_kJ_per_mol": 21.0}, "the_broken_bond_in_PBE0-D3(BJ)": {"ligand": "NEtMe", "distances_Å": {"Ga–N": 1.83}, "bond_order": 0.9, "relaxed_force_constant_N_per_m": 321, "ligand's_intrinsic_charge_e": -0.31, "ligand's_Bader_charge_e": -0.56, "electronic_energy_to_part_the_unrelaxed_fragments_kJ_per_mol": 310, "their_relaxation_afterwards_kJ_per_mol": {"the rest": -4, "the ligand": -4}}, "ceilings_on_the_rate": {"method": "A rough ceiling, as no path was searched: the equilibrium constant, times the rate at which the two products would rejoin if every collision of hard spheres 5 Å across did so, and at most kT/h. A barrier to rejoining, a change of spin or the need to line up makes the real rate lower, perhaps by powers of ten. It's the forward rate alone, in the high-pressure limit, so a small molecule at a reactor's pressure can be far slower, and a surface far faster. The rates aren't checked against measurements, and an error of 10 kJ/mol changes one 8-fold at 300 °C. The methods share their entropies, whose error can be tenfold too, and isn't in the spread.", "200 °C": {"log10_of_the_rate_per_s": {"ωB97M-V": -13.0, "PBE0-D3(BJ)": -11.2, "r²SCAN-D4": -9.1, "ωB97M(2)": -13.8, "CCSD(T)": -14.2}, "spread_across_methods_in_powers_of_ten": 5.1, "in_ωB97M-V": {"set_by": "the products' parting", "ΔH_kJ_per_mol": 305, "log10_of_the_prefactor_of_exp(−ΔH/RT)_per_s": 20.7}}, "300 °C": {"log10_of_the_rate_per_s": {"ωB97M-V": -7.2, "PBE0-D3(BJ)": -5.6, "r²SCAN-D4": -4.0, "ωB97M(2)": -7.8, "CCSD(T)": -8.2}, "spread_across_methods_in_powers_of_ten": 4.2, "in_ωB97M-V": {"set_by": "the products' parting", "ΔH_kJ_per_mol": 304, "log10_of_the_prefactor_of_exp(−ΔH/RT)_per_s": 20.6}}, "400 °C": {"log10_of_the_rate_per_s": {"ωB97M-V": -3.1, "PBE0-D3(BJ)": -1.7, "r²SCAN-D4": -0.3, "ωB97M(2)": -3.6, "CCSD(T)": -3.9}, "spread_across_methods_in_powers_of_ten": 3.6, "in_ωB97M-V": {"set_by": "the products' parting", "ΔH_kJ_per_mol": 303, "log10_of_the_prefactor_of_exp(−ΔH/RT)_per_s": 20.5}}}, "species": [{"species": "Ga(NEtMe)3", "name": "tris(ethylmethylamido)gallium", "formula": "C9H24GaN3", "spin": "singlet", "starts_relaxed": {"by the learned potential": 60, "by DFT, until clearly higher": 2}, "in_PBE0-D3(BJ)": {"bonds_to_the_centre": [{"ligand": "NEtMe", "count": 2, "distances_Å": {"Ga–N": 1.817}, "bond_order": 0.93, "relaxed_force_constant_N_per_m": 356, "ligand's_intrinsic_charge_e": -0.3}, {"ligand": "NEtMe", "count": 1, "distances_Å": {"Ga–N": 1.83}, "bond_order": 0.9, "relaxed_force_constant_N_per_m": 321, "ligand's_intrinsic_charge_e": -0.31}], "angles_degrees": {"N–Ga–N": [117, 121, 123]}, "centre's_charge_e": {"intrinsic": 0.92, "Bader": 1.67}, "dipole_moment_D": 0.27, "highest_filled_level_eV": -5.69, "orbital_gap_eV": 5.46, "zero_point_energy_kJ_per_mol": 869.7, "entropy_at_298_K_J_per_mol_K": 589, "strongest_harmonic_infrared_bands_[cm⁻¹,km/mol]": [[1033, 135], [1240, 111], [1258, 106], [2959, 296], [2967, 213]], "atoms_Å": "Ga 0.000 0.000 0.000; C -0.240 -2.823 -2.741; C -0.984 -2.213 -1.561; N -0.820 -0.787 -1.418; C -1.457 -0.004 -2.445; H -0.394 -3.903 -2.775; H 0.833 -2.631 -2.663; H -0.585 -2.411 -3.691; H -0.653 -2.699 -0.640; H -2.056 -2.451 -1.660; H -1.366 1.062 -2.227; H -2.530 -0.236 -2.527; H -1.015 -0.165 -3.436; C 1.571 -3.377 1.260; C 1.914 -2.087 0.527; N 1.206 -0.921 0.999; C 1.602 -0.466 2.307; H 0.505 -3.598 1.177; H 2.130 -4.217 0.841; H 1.817 -3.315 2.321; H 2.999 -1.914 0.606; H 1.708 -2.217 -0.538; H 1.397 -1.206 3.091; H 1.058 0.441 2.572; H 2.678 -0.239 2.348; C -2.757 1.543 0.519; C -1.551 2.435 0.304; N -0.301 1.740 0.481; C 0.818 2.622 0.691; H -2.768 0.707 -0.183; H -3.683 2.104 0.379; H -2.753 1.135 1.532; H -1.621 2.918 -0.687; H -1.590 3.258 1.032; H 0.667 3.250 1.580; H 0.991 3.302 -0.158; H 1.738 2.053 0.842"}}, {"species": "Ga(NEtMe)2", "name": "bis(ethylmethylamido)gallium", "formula": "C6H16GaN2", "spin": "doublet", "⟨S²⟩_in_ωB97M-V": 0.755, "starts_relaxed": {"by the learned potential": 32, "by DFT, until clearly higher": 3}, "in_PBE0-D3(BJ)": {"bonds_to_the_centre": [{"ligand": "NEtMe", "count": 1, "distances_Å": {"Ga–N": 1.873}, "bond_order": 0.97, "relaxed_force_constant_N_per_m": 179, "ligand's_intrinsic_charge_e": -0.25}, {"ligand": "NEtMe", "count": 1, "distances_Å": {"Ga–N": 1.843}, "bond_order": 1.03, "relaxed_force_constant_N_per_m": 267, "ligand's_intrinsic_charge_e": -0.28}], "angles_degrees": {"N–Ga–N": [113]}, "centre's_charge_e": {"intrinsic": 0.52, "Bader": 1.01}, "centre's_intrinsic_spin_population": 0.68, "dipole_moment_D": 0.53, "highest_filled_level_eV": -5.23, "orbital_gap_eV": 2.83, "zero_point_energy_kJ_per_mol": 576.6, "entropy_at_298_K_J_per_mol_K": 485, "strongest_harmonic_infrared_bands_[cm⁻¹,km/mol]": [[1027, 92], [2949, 120], [2966, 217], [2977, 164], [3125, 94]], "atoms_Å": "Ga 0.000 0.000 0.000; C -2.748 1.566 -0.253; C -1.532 2.465 -0.274; N -0.349 1.824 0.247; C 0.776 2.727 0.316; H -2.948 1.207 0.760; H -3.631 2.100 -0.606; H -2.608 0.696 -0.901; H -1.733 3.355 0.342; H -1.370 2.845 -1.296; H 0.571 3.537 1.030; H 1.672 2.206 0.657; H 1.009 3.200 -0.650; C 2.813 0.321 2.834; C 1.366 -0.052 2.544; N 1.171 -0.677 1.253; C 1.711 -2.009 1.148; H 2.892 0.814 3.806; H 3.460 -0.558 2.857; H 3.198 1.002 2.072; H 0.746 0.847 2.592; H 1.006 -0.722 3.341; H 1.425 -2.461 0.196; H 2.807 -2.018 1.195; H 1.344 -2.663 1.952"}}, {"species": "NEtMe", "name": "ethylmethylaminyl radical", "formula": "C3H8N", "smiles": "CC[N]C", "spin": "doublet", "⟨S²⟩_in_ωB97M-V": 0.754}], "run_times": ["search over shapes, conformers and spins, with the learned potential OrbMol-v2, 3 runs (12 to 37 atoms): 22 to 714 s each on 4 vCPUs (AMD EPYC, Intel Xeon).", "PBE0-D3(BJ) relaxations and vibrations, in the DFT code (37 atoms): 418 s on 16 vCPUs (AMD EPYC).", "single points in four functionals, with PBE0's charges and bond orders, in the DFT code (37 atoms): 272 s on 16 vCPUs (AMD EPYC).", "PBE0-D3(BJ) relaxations and vibrations, in the DFT code (25 atoms): 617 s on 8 vCPUs (AMD EPYC).", "single points in four functionals, with PBE0's charges and bond orders, in the DFT code (25 atoms): 145 s on 8 vCPUs (AMD EPYC).", "PBE0-D3(BJ) relaxations and vibrations, in the DFT code (12 atoms): 32 s on 4 vCPUs (AMD EPYC).", "single points in four functionals, with PBE0's charges and bond orders, in the DFT code (12 atoms): 47 s on 4 vCPUs (AMD EPYC).", "CCSD(T) in a triple-zeta basis, and MP2 in a quadruple-zeta one, in the DFT code (37 atoms): 69 s on one H200.", "CCSD(T) in a triple-zeta basis, and MP2 in a quadruple-zeta one, in the DFT code (25 atoms): 56 s on one H100.", "CCSD(T) in a triple-zeta basis, and MP2 in a quadruple-zeta one, in the DFT code (12 atoms): 94 s on 8 vCPUs (AMD EPYC).", "PBE0-D3(BJ) single points of the two unrelaxed fragments, in the DFT code (25 atoms): 16 s on 8 vCPUs (AMD EPYC)."]}